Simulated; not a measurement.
{"subject": "A step of wet etching: the Si–H bond of Si(OSiH₃)₃–H, attacked in water by two HF, with 3 further water molecules", "context": "The cluster is a free molecule that stands for one site of silicon's native oxide, with no lattice to hold it. The etchant is met in concentrated HF. Clusters and etchants are crossed systematically, so this needn't be a workable etch, and one step's rate isn't a film's etch rate.", "cluster_smiles": "[SiH3]O[Si:1](O[SiH3])(O[SiH3])[H:2]", "etchant_smiles": "[FH:3].F", "numbered_atoms": "1 is the centre, 2 leaves it, and 3 or an atom like it attacks. Protons on N, O, S and halogens are free to move, so the names are of the starting forms.", "total_charge": 0, "method": {"search": "A learned potential (OrbMol-v2), with a correction for the solvent that we fitted to DFT, searched at random for the complexes, intermediates and saddles, with protons passing directly or by way of the other molecules. It kept only paths on which the named etchant breaks the named bond, though a water may bind the centre too, and which leave the cluster's other bonds whole. So an attack by another of the molecules, on another bond or on a capping group may be faster. Most of that search ran on a quicker network that we taught to copy the potential, which then refined the lowest. All structures are closed shells, so no path by way of radicals, or of the solid's own electrons and holes, was searched.", "structures_and_vibrations": "B3LYP-D4 in PySCF, in a C-PCM continuum of water with SMD's radii (but at least 2 Å for metals), then converged the lowest candidates, followed each saddle downhill to both its ends by relaxations in short steps, and gave the vibrations, by differences of its forces. Its basis is def2-SVP on H to F, and def2-TZVP on heavier atoms without the main groups' f functions, with diffuse functions on N, chalcogens and halogens. Every structure, vibration and energy here is from DFT or beyond. ", "energies": "Final energies are single points by PySCF, in the def2-TZVPD basis with density fitting, in SMD's continuum of water at 25 °C, with SMD18's radii for Br and I and at least 2 Å for each metal. Elements past Kr have def2's scalar-relativistic core potentials, and there is no other relativity, no spin–orbit coupling and no counterpoise correction. The second continuum is C-PCM, with 1.2 times the van der Waals radii (1.32 Å for H, and at least 2.4 Å for metals) and no surface tensions. The values in a vacuum are on the same structures. There most ions with two or more negative charges don't bind their last electrons, which only the basis holds in. CCSD(T) is a composite estimate of its basis limit in a vacuum, with ωB97M-V's solvation energy added: Hartree–Fock in quadruple zeta, MP2's correlation extrapolated from triple and quadruple zeta (both by PySCF), and Psi4's DLPNO-CCSD(T) less its local MP2 in triple zeta, with its normal cut-offs, but for a tight one on pairs and looser ones on triples. The bases are jun-cc-pV(n+d)Z for H, B to F and Al to Cl, cc-pwCVnZ for the d block, and aug-cc-pwCVnZ less its highest diffuse shell for the heavier p block, with core potentials from Cu on. The d block's outer cores and the heavier p block's d shells are correlated, and other cores are frozen. On 14 small reactions of ours, the local approximation was 0.014 eV (0.6% of their mean size) from canonical CCSD(T) on average, and at most 0.04 eV (3%), and bound every complex a little too weakly.", "charges_and_bond_orders": "Charges, Wiberg's bond orders (both in intrinsic atomic orbitals) and frontier levels are ωB97M-V's in SMD. Atoms are numbered by their lines in that point's own structure, and angles are in degrees.", "free_energies": "A free energy adds to each method's energy the zero-point and thermal terms of a rigid rotor and harmonic oscillator, with Grimme's free-rotor entropy for soft modes, at 1 mol/L. Each state is the lowest arrangement that was found for it, with no symmetry number or entropy of conformers, so values are for one bond. Changes of conformer and of hydrogen bonds, the moves of protons away from an intermediate's centre or within the reactants' and products' complexes, and a metal's uptake of water are all taken to be fast.", "barriers_and_rates": "The barrier is the largest rise in free energy along the path, from the separate reactants, their complex, or any intermediate that is reached before that rise's top. B3LYP-D4, with estimated thermal terms, judges which minima off the path are so reached. But where such a minimum seemed deep enough to raise the barrier, and its way in lay within about 30 kJ/mol of that top, ωB97M-V at 25 °C settles it for all methods. Every method's barrier is along the path that is lowest by ωB97M-V, which needn't be its own lowest. Rates are Eyring's, with no tunnelling or recrossing. The continuum is that of pure water at 25 °C at every temperature, which is a rough stand-in for a hot or concentrated bath, and its own entropy is counted in the energy. Bringing molecules together costs a gas's entropy here, so a barrier from the separate reactants probably grows too fast with temperature, by roughly 15 kJ/mol in 100 K, and these rates give no reliable activation energy."}, "known_errors": "These calculations missed their check against measurements, in every method. On 31 measured rates of molecules in water, ωB97M-V's barriers are 13 kJ/mol (17%) off on average, which is over a hundredfold in rate. It orders 49 of 53 clearly different pairs of molecules' rates rightly, but its differences are about as far off as the measured ones are large. Against 19 etch rates of Si, Ge and their compounds, each taken as one site's barrier, it's 27 kJ/mol (30%) off, and orders only 16 of 21 clear pairs rightly, so it doesn't predict selectivities. Its 22 activation energies are 30 kJ/mol (51%) too low on average. No molecule tested an oxidation, fluoride's attack on Si, or any bond of Si or Ge but Si–O, and nothing tested HfO₂, ZrO₂, a low-k film or any III–V compound but AlN. For Si–Si and Si–H bonds, ωB97M-V's barriers are 4 kJ/mol (5%) off on average against five etch rates of silicon, in baths with no oxidant. In our own tests, three new searches in place of the one, with an earlier and less thorough way of following them up, moved 102 barriers by 4 kJ/mol (6%) on average, 13 of them by over 10, and by at most 26. Converging and vibrating the structures again in a triple-zeta basis on every atom moved 21 smaller cases' barriers by 1.2 kJ/mol (1.4%) on average, and by at most 4. The forces leave out the grid's response. Adding it, on a finer grid, moved 34 structures' free energies by 0.3 kJ/mol on average (0.4% of a typical barrier), and by at most 3.", "separate_reactants": {"about": "The zero of every level is the cluster alone at 1 mol/L, and the etchant together with its waters at 1 mol/L, each in the continuum. That leaves out the coming together of HF and HF from a dilute bath, whose free energy is +4 kJ/mol by ωB97M-V at 1 mol/L, from three waters round each.", "cluster": {"centre": "Si3", "centre's_charge": 1.69, "centre's_neighbours": [{"atoms": "Si3–H11", "group": "H, which leaves", "length_ang": 1.463, "bond_order": 0.85, "charge": -0.19}, {"atoms": "Si3–O2", "group": "O(Si)", "length_ang": 1.627, "bond_order": 0.73, "charge": -1.02, "hydrogen_bonds_accepted": 0, "angle_from_the_leaving_atom": 109}, {"atoms": "Si3–O4", "group": "O(Si)", "length_ang": 1.628, "bond_order": 0.73, "charge": -1.02, "hydrogen_bonds_accepted": 0, "angle_from_the_leaving_atom": 109}, {"atoms": "Si3–O6", "group": "O(Si)", "length_ang": 1.628, "bond_order": 0.73, "charge": -1.02, "hydrogen_bonds_accepted": 0, "angle_from_the_leaving_atom": 109}], "highest_filled_eV": -10.949, "lowest_empty_eV": 0.882}, "etchant_with_its_waters": {"molecules": "2 HF + 3 H₂O", "highest_filled_eV": -11.835}}, "mechanism": "associative: the centre takes a new group, and the bond breaks afterwards", "lowest_path_found": [{"point": "the reactants' complex", "molecules": "Si₄H₁₀O₃ + 2 HF + 3 H₂O", "free_energy_at_25_C_kJ_per_mol": {"ωB97M-V": 42.6, "PBE0-D3(BJ)": 38.6, "r²SCAN-D4": 38.9, "LC-ωPBE-D3(BJ)": 41.9, "ωB97M-V in C-PCM": 47.4}, "energy_without_thermal_terms_by_ωB97M-V_kJ_per_mol": -23.1, "centre": "Si3", "centre's_charge": 1.68, "centre's_neighbours": [{"atoms": "Si3–H8", "group": "H, which leaves", "length_ang": 1.462, "bond_order": 0.86, "charge": -0.18}, {"atoms": "Si3–O2", "group": "O(Si)", "length_ang": 1.639, "bond_order": 0.72, "charge": -1.0, "hydrogen_bonds_accepted": 1, "angle_from_the_leaving_atom": 108}, {"atoms": "Si3–O4", "group": "O(Si)", "length_ang": 1.641, "bond_order": 0.71, "charge": -1.01, "hydrogen_bonds_accepted": 1, "angle_from_the_leaving_atom": 110}, {"atoms": "Si3–O6", "group": "O(Si)", "length_ang": 1.616, "bond_order": 0.76, "charge": -1.01, "hydrogen_bonds_accepted": 0, "angle_from_the_leaving_atom": 112}]}, {"point": "saddle 1", "what": "Between the two ends of its descents, Si3–F9 forms, H23 moves from F9 to F10 and H26 moves from O11 to O12.", "unstable_mode_per_cm": "126i", "that_mode_mostly_changes": ["Si3–F9"], "free_energy_at_25_C_kJ_per_mol": {"ωB97M-V": 68.4, "PBE0-D3(BJ)": 72.7, "r²SCAN-D4": 62.6, "LC-ωPBE-D3(BJ)": 71.5, "ωB97M-V in C-PCM": 81.7}, "energy_without_thermal_terms_by_ωB97M-V_kJ_per_mol": -2.3, "centre": "Si3", "centre's_charge": 1.64, "centre's_neighbours": [{"atoms": "Si3–H8", "group": "H, which leaves", "length_ang": 1.463, "bond_order": 0.84, "charge": -0.21}, {"atoms": "Si3–O2", "group": "O(Si)", "length_ang": 1.641, "bond_order": 0.72, "charge": -1.0, "hydrogen_bonds_accepted": 0, "angle_from_the_leaving_atom": 120}, {"atoms": "Si3–O4", "group": "O(Si)", "length_ang": 1.713, "bond_order": 0.59, "charge": -1.01, "hydrogen_bonds_accepted": 1, "angle_from_the_leaving_atom": 98}, {"atoms": "Si3–O6", "group": "O(Si)", "length_ang": 1.642, "bond_order": 0.71, "charge": -1.01, "hydrogen_bonds_accepted": 0, "angle_from_the_leaving_atom": 117}, {"atoms": "Si3–F9", "group": "F", "length_ang": 2.146, "bond_order": 0.22, "charge": -0.6, "hydrogen_bonds_accepted": 1, "angle_from_the_leaving_atom": 78}], "other_changing_bonds": [{"atoms": "F9–H23", "length_ang": 1.246, "bond_order": 0.32}, {"atoms": "F10–H23", "length_ang": 1.059, "bond_order": 0.49}, {"atoms": "O11–H26", "length_ang": 1.44, "bond_order": 0.24}, {"atoms": "O12–H26", "length_ang": 1.06, "bond_order": 0.59}]}, {"point": "intermediate 1", "what": "an adduct", "molecules": "Si₄H₁₀O₃F⁻ + HF + H₃O⁺ + 2 H₂O", "free_energy_at_25_C_kJ_per_mol": {"ωB97M-V": 59.7, "PBE0-D3(BJ)": 63.6, "r²SCAN-D4": 54.1, "LC-ωPBE-D3(BJ)": 63.6, "ωB97M-V in C-PCM": 69.9}, "energy_without_thermal_terms_by_ωB97M-V_kJ_per_mol": -19.8, "centre": "Si3", "centre's_charge": 1.65, "centre's_neighbours": [{"atoms": "Si3–H8", "group": "H, which leaves", "length_ang": 1.473, "bond_order": 0.83, "charge": -0.22}, {"atoms": "Si3–O2", "group": "O(Si)", "length_ang": 1.69, "bond_order": 0.64, "charge": -0.99, "hydrogen_bonds_accepted": 1, "angle_from_the_leaving_atom": 118}, {"atoms": "Si3–O4", "group": "O(Si)", "length_ang": 1.824, "bond_order": 0.46, "charge": -0.96, "hydrogen_bonds_accepted": 1, "angle_from_the_leaving_atom": 90}, {"atoms": "Si3–O6", "group": "O(Si)", "length_ang": 1.657, "bond_order": 0.69, "charge": -1.0, "hydrogen_bonds_accepted": 0, "angle_from_the_leaving_atom": 125}, {"atoms": "Si3–F9", "group": "F", "length_ang": 1.757, "bond_order": 0.45, "charge": -0.62, "hydrogen_bonds_accepted": 1, "angle_from_the_leaving_atom": 89}]}, {"point": "saddle 2", "what": "Between the two ends of its descents, Si3–H8 breaks, H24 moves from F10 to H8 and H26 moves from O11 to F10.", "unstable_mode_per_cm": "586i", "that_mode_mostly_changes": ["F10–H24", "H8–H24"], "free_energy_at_25_C_kJ_per_mol": {"ωB97M-V": 91.5, "PBE0-D3(BJ)": 91.6, "r²SCAN-D4": 74.9, "LC-ωPBE-D3(BJ)": 94.8, "ωB97M-V in C-PCM": 105.8}, "energy_without_thermal_terms_by_ωB97M-V_kJ_per_mol": 26.3, "centre": "Si3", "centre's_charge": 1.83, "centre's_neighbours": [{"atoms": "Si3–H8", "group": "H, which leaves", "length_ang": 1.706, "bond_order": 0.34, "charge": -0.24}, {"atoms": "Si3–O2", "group": "O(Si)", "length_ang": 1.659, "bond_order": 0.67, "charge": -1.0, "hydrogen_bonds_accepted": 1, "angle_from_the_leaving_atom": 89}, {"atoms": "Si3–O4", "group": "O(Si)", "length_ang": 1.646, "bond_order": 0.7, "charge": -1.01, "hydrogen_bonds_accepted": 0, "angle_from_the_leaving_atom": 82}, {"atoms": "Si3–O6", "group": "O(Si)", "length_ang": 1.646, "bond_order": 0.71, "charge": -1.01, "hydrogen_bonds_accepted": 0, "angle_from_the_leaving_atom": 87}, {"atoms": "Si3–F9", "group": "F", "length_ang": 1.691, "bond_order": 0.52, "charge": -0.61, "hydrogen_bonds_accepted": 0, "angle_from_the_leaving_atom": 176}], "other_changing_bonds": [{"atoms": "H8–H24", "length_ang": 0.952, "bond_order": 0.43}, {"atoms": "F10–H24", "length_ang": 1.2, "bond_order": 0.35}, {"atoms": "F10–H26", "length_ang": 1.477, "bond_order": 0.17}, {"atoms": "O11–H26", "length_ang": 1.022, "bond_order": 0.65}]}, {"point": "the products' complex", "molecules": "Si₄H₉O₃F + HF + H₂ + 3 H₂O", "free_energy_at_25_C_kJ_per_mol": {"ωB97M-V": -60.2, "PBE0-D3(BJ)": -46.0, "r²SCAN-D4": -61.9, "LC-ωPBE-D3(BJ)": -51.2, "ωB97M-V in C-PCM": -57.8}, "energy_without_thermal_terms_by_ωB97M-V_kJ_per_mol": -106.2, "centre": "Si3", "centre's_charge": 2.0, "centre's_neighbours": [{"atoms": "Si3–H8", "group": "H₂, which leaves", "length_ang": 3.532, "bond_order": 0, "charge": 0.01}, {"atoms": "Si3–O2", "group": "O(Si)", "length_ang": 1.616, "bond_order": 0.74, "charge": -1.01, "hydrogen_bonds_accepted": 1}, {"atoms": "Si3–O4", "group": "O(Si)", "length_ang": 1.603, "bond_order": 0.76, "charge": -1.01, "hydrogen_bonds_accepted": 0}, {"atoms": "Si3–O6", "group": "O(Si)", "length_ang": 1.594, "bond_order": 0.77, "charge": -1.01, "hydrogen_bonds_accepted": 0}, {"atoms": "Si3–F9", "group": "F", "length_ang": 1.611, "bond_order": 0.62, "charge": -0.57, "hydrogen_bonds_accepted": 1}]}], "barrier": {"at_25_C_kJ_per_mol": {"ωB97M-V": 91.5, "PBE0-D3(BJ)": 91.6, "r²SCAN-D4": 74.9, "LC-ωPBE-D3(BJ)": 94.8, "ωB97M-V in C-PCM": 105.8}, "range_over_the_methods_kJ_per_mol": 30.9, "that_range_as_percent_of_ωB97M-V's_barrier": 34, "by_ωB97M-V_it_runs": "from the separate reactants to saddle 2", "its_parts_by_ωB97M-V_kJ_per_mol": {"energy_in_a_vacuum": 59.6, "the_continuum": -33.4, "zero_point_energy": 4.4, "thermal_enthalpy": -1.5, "minus_T_times_entropy": 62.4}, "the_same_rise_by_the_structures'_B3LYP-D4_kJ_per_mol": 108.6}, "rates": [{"celsius": 25, "barrier_by_ωB97M-V_kJ_per_mol": 91.5, "log10_of_the_rate_per_second_with_1_mol_per_L_of_etchant_with_its_parts_together": {"ωB97M-V": -3.2, "PBE0-D3(BJ)": -3.2, "r²SCAN-D4": -0.3, "LC-ωPBE-D3(BJ)": -3.8, "ωB97M-V in C-PCM": -5.7}}, {"celsius": 80, "barrier_by_ωB97M-V_kJ_per_mol": 102.7, "log10_of_the_rate_per_second_with_1_mol_per_L_of_etchant_with_its_parts_together": {"ωB97M-V": -2.3, "PBE0-D3(BJ)": -2.3, "r²SCAN-D4": 0.1, "LC-ωPBE-D3(BJ)": -2.8, "ωB97M-V in C-PCM": -4.4}}], "net_reaction": {"about": "That bond's reaction with the neutral reagent, between separate molecules in the continuum with no explicit water, each at 1 mol/L but for water, which is pure. Against eight measured equilibria, ωB97M-V's net reactions are 28 kJ/mol (109%) too favourable for the four in which HF replaces a borate's OH, and 6 (47%) off on average for the rest. Against the NBS tables (Wagman et al., J. Phys. Chem. Ref. Data 11, Suppl. 2, 1982), ωB97M-V in SMD hydrates a lone HF 14 kJ/mol (43%) too weakly, and a water 4 kJ/mol (16%) too strongly, which by itself makes the side with HF too high.", "smiles": "F + [SiH3]O[SiH](O[SiH3])O[SiH3] >> F[Si](O[SiH3])(O[SiH3])O[SiH3] + [H][H]", "free_energy_at_25_C_kJ_per_mol": {"ωB97M-V": -117.5, "PBE0-D3(BJ)": -108.8, "r²SCAN-D4": -126.5, "LC-ωPBE-D3(BJ)": -111.9, "CCSD(T)": -118.0, "ωB97M-V in C-PCM": -123.5}, "energy_without_thermal_terms_by_ωB97M-V_kJ_per_mol": -113.9}, "other_saddles_or_held_points": {"about": "These are the structures' own B3LYP-D4 energies, with no thermal terms, above the reactants' complex. None is on the paths above.", "list": [{"between": ["an adduct", "an adduct"], "is_a_saddle": true, "energy_kJ_per_mol": 65.4, "changing_bonds_ang": ["Si–F 2.15", "F–H 1.14", "O–H 1.21"]}, {"between": ["an adduct", "a side reaction's product"], "is_a_saddle": true, "energy_kJ_per_mol": 71.7, "changing_bonds_ang": ["Si–O 2.02", "Si–F 2.11", "F–H 1.12", "O–H 1.23"]}, {"between": ["intermediate 1", "an adduct"], "is_a_saddle": true, "energy_kJ_per_mol": 80.9, "changing_bonds_ang": ["O–H 1.05", "Si–F 2.22", "F–H 1.21", "O–H 1.46", "O–H 1.14"]}, {"between": ["the products' complex", "an adduct"], "is_a_saddle": true, "energy_kJ_per_mol": 81.1, "changing_bonds_ang": ["Si–H 1.65", "H–H 0.98", "O–H 1.24"]}, {"between": ["the reactants' complex", "an adduct"], "is_a_saddle": true, "energy_kJ_per_mol": 83.7, "changing_bonds_ang": ["Si–F 2.31", "O–H 1.39", "O–H 1.08"]}, {"between": ["the products' complex", "an adduct"], "is_a_saddle": true, "energy_kJ_per_mol": 85.8, "changing_bonds_ang": ["Si–H 1.75", "H–H 1.03", "F–H 1.02", "O–H 1.56", "O–H 1.02", "O–H 1.20", "O–H 1.40"]}]}, "starts_in_the_search": 8585, "series": ["Si–H, with SiH₃ or OSiH₃ on the centre, in which what changes is the number of OSiH₃ groups on the centre", "Si(OSiH₃)₃–H with each etchant"], "structures_ang": {"the separate cluster": ["Si 1.276 -0.475 -2.249", "O 0.045 0.480 -1.705", "Si -1.075 0.769 -0.561", "O -0.399 1.595 0.669", "Si 0.950 1.862 1.581", "O -1.669 -0.642 -0.009", "Si -1.509 -1.902 1.044", "H 1.302 -1.741 -1.478", "H 2.558 0.246 -2.074", "H 1.051 -0.760 -3.684", "H -2.163 1.560 -1.137", "H 2.108 1.162 0.973", "H 0.714 1.347 2.949", "H 1.207 3.319 1.628", "H -1.102 -3.111 0.291", "H -2.815 -2.134 1.702", "H -0.480 -1.574 2.061"], "the reactants' complex": ["Si 0.645 -1.282 1.730", "O 0.909 -0.020 0.671", "Si 1.127 0.199 -0.939", "O -0.245 -0.254 -1.719", "Si -0.721 -1.489 -2.736", "O 2.338 -0.724 -1.481", "Si 3.629 -1.742 -1.337", "H 1.374 1.621 -1.172", "F -1.583 1.630 3.395", "F -1.247 3.450 -0.138", "O 0.148 2.458 1.935", "O -3.102 0.273 1.546", "O -2.344 1.421 -0.744", "H 0.852 -0.752 3.093", "H -0.741 -1.775 1.564", "H 1.608 -2.367 1.430", "H 0.008 -1.378 -4.020", "H -2.174 -1.325 -2.944", "H -0.428 -2.791 -2.095", "H 3.161 -3.135 -1.516", "H 4.608 -1.394 -2.391", "H 4.239 -1.581 0.003", "H -0.838 1.993 2.786", "H -0.311 2.907 1.184", "H -2.586 0.701 2.263", "H 0.558 1.666 1.533", "H -2.837 -0.660 1.572", "H -2.630 0.967 0.101", "H -1.684 0.824 -1.152", "H -1.733 2.560 -0.419"], "saddle 1": ["Si -3.338 1.811 0.880", "O -1.731 1.720 0.524", "Si -0.522 0.610 0.480", "O 0.660 1.593 -0.274", "Si 0.581 3.095 -0.957", "O -0.666 -0.564 -0.658", "Si -0.170 -0.867 -2.197", "H 0.222 0.281 1.695", "F -1.942 -0.602 1.538", "F -1.464 -2.856 1.479", "O 0.880 -3.256 0.259", "O 2.572 -1.706 1.251", "O 3.043 0.284 -0.207", "H -3.776 3.163 0.455", "H -3.583 1.669 2.334", "H -4.120 0.801 0.129", "H -0.454 3.150 -2.017", "H 1.909 3.364 -1.558", "H 0.288 4.132 0.063", "H -0.839 -2.109 -2.646", "H 1.300 -1.048 -2.260", "H -0.555 0.250 -3.094", "H -1.690 -1.822 1.504", "H 1.139 -4.175 0.430", "H 2.211 -1.358 2.086", "H 1.845 -2.351 0.829", "H 2.759 -0.884 0.620", "H 3.230 -0.005 -1.115", "H 2.208 0.816 -0.269", "H 0.001 -3.138 0.697"], "intermediate 1": ["Si 0.591 2.436 0.189", "O 0.688 0.787 0.409", "Si 0.130 -0.481 -0.559", "O -1.344 0.486 -1.029", "Si -1.853 0.884 -2.558", "O 0.608 -0.485 -2.146", "Si 1.889 -1.003 -3.042", "H -0.743 -1.494 0.060", "F 1.516 -1.454 -0.092", "F -2.835 0.698 0.845", "O 0.745 -0.035 2.940", "O 1.788 -2.314 2.457", "O -1.773 -0.119 3.223", "H 1.665 3.024 1.021", "H -0.718 2.960 0.637", "H 0.813 2.772 -1.235", "H -2.075 -0.320 -3.393", "H -0.905 1.795 -3.238", "H -3.149 1.587 -2.384", "H 1.635 -0.579 -4.439", "H 3.153 -0.390 -2.568", "H 2.010 -2.481 -2.996", "H -2.169 0.146 2.361", "H -2.212 0.622 0.029", "H -0.281 -0.108 3.100", "H 0.829 0.334 2.009", "H 1.736 -2.185 1.482", "H 1.138 -0.987 2.876", "H 1.225 -3.081 2.648", "H -2.104 -1.015 3.394"], "saddle 2": ["Si 0.382 2.941 0.993", "O 0.753 1.379 0.584", "Si 0.506 -0.147 1.187", "O 0.606 -0.386 2.813", "Si 1.772 -0.866 3.882", "O -0.169 -1.277 0.197", "Si 0.386 -2.478 -0.790", "H -1.086 0.306 1.600", "F 2.093 -0.637 0.872", "F -2.406 0.975 0.038", "O -1.573 0.900 -2.317", "O 0.975 1.177 -2.223", "O -2.257 -1.291 -3.501", "H -0.039 3.645 -0.238", "H -0.703 2.966 2.001", "H 1.592 3.588 1.552", "H 1.162 -0.826 5.231", "H 2.934 0.055 3.837", "H 2.221 -2.247 3.584", "H 1.282 -1.932 -1.838", "H 1.106 -3.512 -0.008", "H -0.803 -3.087 -1.433", "H 1.459 0.382 -2.503", "H -1.648 0.583 0.883", "H -1.842 0.017 -2.751", "H -1.904 0.913 -1.350", "H 1.119 1.240 -1.255", "H -2.187 -2.086 -2.947", "H -0.548 0.974 -2.310", "H -3.184 -1.269 -3.792"], "the products' complex": ["Si -2.273 1.538 0.607", "O -0.946 0.656 0.126", "Si -0.189 0.045 -1.164", "O -1.224 -0.362 -2.319", "Si -2.281 -1.384 -3.074", "O 0.798 -1.135 -0.745", "Si 1.349 -2.583 -0.177", "H -2.055 -2.695 0.055", "F 0.731 1.218 -1.774", "F 3.156 -0.189 1.314", "O 2.877 1.918 0.154", "O 0.710 0.288 2.622", "O 1.039 2.925 1.832", "H -3.494 0.920 0.041", "H -2.304 1.496 2.083", "H -2.136 2.931 0.124", "H -3.604 -1.281 -2.419", "H -1.772 -2.772 -2.981", "H -2.376 -0.964 -4.490", "H 2.784 -2.695 -0.511", "H 0.592 -3.669 -0.842", "H 1.142 -2.652 1.285", "H 1.564 -0.018 2.257", "H -2.118 -2.060 0.470", "H 2.426 1.790 -0.698", "H 2.216 2.396 0.731", "H 3.056 0.680 0.788", "H 1.385 3.500 2.531", "H 0.072 0.108 1.910", "H 0.879 2.051 2.263"]}, "run_times": ["search by a learned potential (OrbMol-v2) plus a model of solvation (30 atoms): 738 s on 32 vCPUs (AMD EPYC).", "convergence of saddles, with the descents to their ends, by B3LYP-D4 in C-PCM water, in PySCF, 9 runs (30 atoms): 313 to 1,205 s each on 16 vCPUs (AMD EPYC, Intel Xeon).", "relaxation of the lowest candidates by B3LYP-D4 in C-PCM water, in PySCF, 3 runs (30 atoms): 456 to 731 s each on 16 vCPUs (AMD EPYC).", "vibrations by B3LYP-D4 in C-PCM water, in PySCF, 5 runs (30 atoms): 669 to 1,164 s each on 32 vCPUs (AMD EPYC, Intel Xeon).", "search by a learned potential (OrbMol-v2) plus a model of solvation, 3 runs (13 to 17 atoms): 159 to 221 s each on 16 vCPUs (AMD EPYC).", "relaxation of the lowest candidates by B3LYP-D4 in C-PCM water, in PySCF, 2 runs (17 atoms): 175 to 213 s each on 8 vCPUs (AMD EPYC).", "vibrations by B3LYP-D4 in C-PCM water, in PySCF, 2 runs (17 atoms): 191 to 227 s each on 16 vCPUs (AMD EPYC).", "relaxation of the lowest candidates by B3LYP-D4 in C-PCM water, in PySCF, 3 runs (2 to 13 atoms): 12 to 132 s each on 4 vCPUs (AMD EPYC).", "vibrations by B3LYP-D4 in C-PCM water, in PySCF, 3 runs (2 to 13 atoms): 4 to 175 s each on 4 vCPUs (AMD EPYC).", "search by a learned potential (OrbMol-v2) plus a model of solvation, 2 runs (2 atoms): 11 to 13 s each on 4 vCPUs (AMD EPYC).", "def2-TZVPD single points in PySCF, in four functionals in SMD water, and in ωB97M-V also in C-PCM and a vacuum, 5 runs (30 atoms): 636 to 707 s each on 8 vCPUs (Intel Xeon).", "def2-TZVPD single points in PySCF, in four functionals in SMD water, and in ωB97M-V also in C-PCM and a vacuum, 5 runs (2 to 17 atoms): 5 to 277 s each on 4 vCPUs (AMD EPYC)."]}